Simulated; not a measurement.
{"material": "amorphous Ge₂₁S₄₄Te₃₅", "nominal_atomic_percent": {"Ge": 21.0, "S": 44.0, "Te": 35.0}, "how_its_cells_were_made": "A learned potential (a NEP) cooled 6 melts of about 100 atoms (starting temperature 1200 K) at 0.7 K/ps, under 0.3 GPa, and another, PET-MAD, annealed them. VASP, in r²SCAN+rVV10 without spin, then relaxed each glass's atoms and volume at 0 K. The melts were cooled under a load, which was chosen to bring six trial glasses near their measured densities. So fast a quench leaves more disorder than a real glass has, and the composition may really crystallise or unmix.", "caution": "Some of these results are doubtful; see the notes after them.", "cell": "Number 6 of 6. One cell's values scatter about the glass's.", "atoms_in_the_cell": {"Ge": 21, "S": 44, "Te": 35}, "structure": {"method": "A learned potential's quench, last relaxed in r²SCAN+rVV10 by our DFT code.", "cubic_cell_side_angstrom": 14.618, "positions_angstrom": {"Ge": [[0.68, 13.73, 14.21], [2.95, 5.35, 1.22], [8.88, 11.41, 13.64], [5.53, 12.06, 10.26], [3.84, 10.73, 2.03], [5.53, 8.46, 10.31], [5.58, 3.06, 1.53], [1.01, 10.45, 1.28], [8.95, 7.68, 3.92], [9.61, 4.93, 3.18], [9.88, 14.08, 1.19], [7.44, 4.06, 13.2], [2.32, 1.97, 0.59], [12.91, 4.69, 2.19], [7.78, 7.63, 12.75], [5.37, 10.83, 7.69], [4.56, 6.36, 12.82], [6.49, 10.19, 4.28], [0.17, 6.98, 2.1], [6.84, 12.4, 1.69], [11.03, 1.81, 2.54]], "S": [[4.67, 12.78, 2.02], [13.54, 6.12, 3.75], [14.17, 5.49, 0.51], [13.56, 14.58, 13.09], [1.99, 3.54, 2.13], [2.33, 7.03, 2.57], [7.61, 8.66, 5.43], [2.87, 10.01, 0.13], [1.27, 0.21, 1.44], [7.65, 14.38, 1.11], [13.63, 14.27, 8.15], [5.12, 5.26, 1.42], [8.71, 5.83, 13.65], [7.59, 3.04, 0.59], [5.31, 9.17, 2.68], [10.82, 14.31, 3.22], [4.94, 11.2, 5.55], [7.06, 11.97, 8.6], [10.16, 9.04, 2.65], [6.99, 10.89, 0.08], [13.97, 8.96, 1.55], [10.64, 1.42, 0.37], [2.54, 6.02, 13.74], [14.23, 11.91, 0.36], [5.62, 10.28, 11.6], [3.72, 11.73, 8.92], [1.53, 2.56, 13.21], [5.49, 8.64, 8.08], [4.48, 1.63, 0.19], [7.89, 6.21, 2.61], [2.47, 13.45, 12.9], [13.09, 2.59, 2.97], [7.36, 7.22, 10.59], [7.88, 11.79, 3.57], [10.53, 12.12, 0.41], [10.9, 5.02, 1.35], [5.01, 5.25, 7.78], [1.69, 10.02, 6.47], [1.96, 10.99, 3.22], [5.44, 4.37, 12.27], [3.75, 7.22, 10.91], [5.83, 7.88, 13.87], [10.24, 6.14, 4.96], [9.4, 2.79, 3.73]], "Te": [[7.35, 5.58, 7.45], [9.92, 9.11, 13.03], [1.69, 3.94, 10.07], [12.99, 3.48, 7.17], [9.4, 9.58, 8.71], [3.97, 6.0, 5.66], [13.25, 0.78, 6.23], [13.8, 2.34, 13.57], [6.24, 0.29, 4.8], [1.1, 0.61, 4.77], [14.13, 6.82, 11.32], [8.63, 13.16, 11.72], [10.93, 11.76, 8.18], [1.72, 4.6, 5.93], [14.15, 9.24, 12.62], [11.8, 5.93, 12.4], [1.85, 8.37, 8.23], [1.76, 14.13, 10.67], [14.36, 11.21, 10.74], [8.89, 2.48, 11.73], [2.5, 13.78, 6.54], [10.36, 5.49, 10.04], [11.03, 10.61, 4.26], [11.93, 12.47, 10.67], [7.31, 1.84, 9.56], [11.21, 7.46, 8.35], [12.84, 8.87, 5.53], [3.35, 1.65, 10.06], [8.29, 3.01, 7.29], [6.01, 13.94, 11.97], [14.08, 10.96, 6.83], [5.58, 2.86, 4.08], [13.78, 3.05, 9.78], [0.13, 6.48, 7.41], [4.69, 0.78, 7.05]]}}, "density": {"method": "The volume that VASP's r²SCAN+rVV10 gave after the learned potential's quench.", "known_error": "It was about 4% under the measured density in 32 chalcogenide glasses and films.", "g_per_cm3": 3.93}, "thermal_conductivity": {"method": "Calculated by the harmonic theory of Allen and Feldman, in r²SCAN+rVV10 without spin, by our plane-wave PAW DFT code. That relaxed the cell's atoms again at its volume, to 0.003 eV/Å, and found its force constants by perturbation theory, at 300 eV and Γ. They were interpolated to 4×4×4 wavevectors, with the long-ranged forces of the Born charges. A mode's diffusivity sums its couplings to the others by the heat flux, and we gave that sum's delta function a Gaussian's standard deviation of 0.47 meV, which is four spacings of the lower half of the modes. The modes have Bose–Einstein statistics, and the structure is frozen at every temperature. Anharmonicity, the long free paths of sound waves, any electrons' heat and a film's interfaces are left out.", "known_error": "It usually reads low, and it failed its check on changes. For about 35 chalcogenide glasses and films at room temperature, it gave a median of about 0.75 of the measured value, and 0.6 to 1.15 for eight in ten. Most bulk selenides read about 0.7, as did Ge₂Sb₂Te₅, the best-measured film, while one laboratory's films and two Te-rich glasses mostly read high. It followed the changes among bulk Ge–Ga–Se glasses, but among like tellurides it did worse than assuming none. Other temperatures are unchecked, and many such glasses soften or crystallise below 600 K.", "at_300_k_w_per_m_k": 0.152, "along_x_y_and_z_at_300_k_w_per_m_k": [0.133, 0.197, 0.126], "by_temperature_w_per_m_k": {"100 K": 0.126, "150 K": 0.139, "200 K": 0.145, "250 K": 0.149, "300 K": 0.152, "400 K": 0.155, "500 K": 0.156, "600 K": 0.157}}, "dielectric_response": {"method": "Perturbation theory in r²SCAN+rVV10 by our DFT code, on one shifted k-point, with the ions' part from the harmonic modes at Γ. One soft mode can dominate that part in a cell.", "known_error": "These weren't checked against measurements, and defect levels in a quenched cell's gap can inflate them. In 99 chalcogenide cells the electronic constant was a median 6% above that of a method in VASP, and the static one 9%.", "electronic_dielectric_constant": 6.93, "static_dielectric_constant": 9.01, "mean_born_charges_e": {"Ge": 2.7, "S": -1.4, "Te": 0.14}}, "notes_on_the_results": {"caution": ["Some or all of this glass's cells have partly unmixed, into domains about as wide as a cell. So the values can depend on the cell's size, and needn't be a uniform glass's. "]}, "run_times": ["r²SCAN+rVV10 relaxation, perturbation theory with a field and Allen–Feldman sums in our DFT code (100 atoms): 921 s on 16 vCPUs (AMD EPYC)."]}